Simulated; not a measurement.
{"formula": "C20H28MgNa2O26", "space_group": "C2/m", "property": "electric field gradients and quadrupole couplings", "method": {"name": "r²SCAN+rVV10", "program": "dft", "known_error": "In our tests on 74 crystals, 83 quadrupole couplings of various elements lay typically 10% from the measured ones, and within 25% four times in five, though small ones can be far off."}, "notes": ["The gradients are for atoms at rest. Vzz is the tensor's principal value of largest size. A coupling is the size of eQVzz/h, for the isotope's tabulated quadrupole moment Q (Stone, IAEA, INDC(NDS)-0833, 2021). A site's number counts its element's sites in the structure's order.", "Our tests had no ²H. Where water or a CH₃, NH₃ or NH₄ group turns, a measured coupling is an average, and can be far smaller.", "The remaining notes are on the crystal's structure and ground state.", "The gap in r²SCAN+rVV10 is typically 20 to 30% too narrow, by our tests."], "caution": "Some of these results are doubtful; see the notes after them.", "values": {"sites": {"Na": {"Vzz_1e21_V_per_m2": 1.05, "asymmetry": 0.18, "Vzz_axis": "at 90° to its shortest bond (to O)", "isotope": "23Na", "quadrupole_coupling_size_MHz": 2.64, "highest_NQR_line_MHz": 1.32}, "Mg": {"Vzz_1e21_V_per_m2": -0.33, "asymmetry": 0.17, "isotope": "25Mg", "quadrupole_coupling_size_MHz": 1.57, "highest_NQR_line_MHz": 0.467}, "H1": {"Vzz_1e21_V_per_m2": 2.83, "asymmetry": 0.02, "isotope": "2H", "quadrupole_coupling_size_MHz": 0.196, "highest_NQR_line_MHz": 0.148}, "H2": {"Vzz_1e21_V_per_m2": 2.8, "asymmetry": 0.02, "isotope": "2H", "quadrupole_coupling_size_MHz": 0.194, "highest_NQR_line_MHz": 0.146}, "H3": {"Vzz_1e21_V_per_m2": 3.35, "asymmetry": 0.12, "isotope": "2H", "quadrupole_coupling_size_MHz": 0.231, "highest_NQR_line_MHz": 0.18}, "H4": {"Vzz_1e21_V_per_m2": 3.6, "asymmetry": 0.14, "isotope": "2H", "quadrupole_coupling_size_MHz": 0.249, "highest_NQR_line_MHz": 0.195}, "H5": {"Vzz_1e21_V_per_m2": 3.42, "asymmetry": 0.13, "isotope": "2H", "quadrupole_coupling_size_MHz": 0.236, "highest_NQR_line_MHz": 0.185}, "H6": {"Vzz_1e21_V_per_m2": 3.03, "asymmetry": 0.12, "isotope": "2H", "quadrupole_coupling_size_MHz": 0.21, "highest_NQR_line_MHz": 0.164}, "H7": {"Vzz_1e21_V_per_m2": 3.78, "asymmetry": 0.13, "isotope": "2H", "quadrupole_coupling_size_MHz": 0.261, "highest_NQR_line_MHz": 0.204}, "H8": {"Vzz_1e21_V_per_m2": 0.82, "asymmetry": 0.53, "isotope": "2H", "quadrupole_coupling_size_MHz": 0.057, "highest_NQR_line_MHz": 0.05}, "C1": {"Vzz_1e21_V_per_m2": 3.94, "asymmetry": 0.25}, "C2": {"Vzz_1e21_V_per_m2": 3.95, "asymmetry": 0.25}, "C3": {"Vzz_1e21_V_per_m2": 2.62, "asymmetry": 0.45}, "C4": {"Vzz_1e21_V_per_m2": 2.49, "asymmetry": 0.53}, "C5": {"Vzz_1e21_V_per_m2": 3.59, "asymmetry": 0.29}, "C6": {"Vzz_1e21_V_per_m2": 3.44, "asymmetry": 0.58}, "O1": {"Vzz_1e21_V_per_m2": -14.3, "asymmetry": 0.7, "isotope": "17O", "quadrupole_coupling_size_MHz": 8.84, "highest_NQR_line_MHz": 2.46}, "O2": {"Vzz_1e21_V_per_m2": -12.1, "asymmetry": 0.81, "isotope": "17O", "quadrupole_coupling_size_MHz": 7.49, "highest_NQR_line_MHz": 2.04}, "O3": {"Vzz_1e21_V_per_m2": -12.7, "asymmetry": 0.85, "isotope": "17O", "quadrupole_coupling_size_MHz": 7.88, "highest_NQR_line_MHz": 2.13}, "O4": {"Vzz_1e21_V_per_m2": -11.7, "asymmetry": 0.86, "isotope": "17O", "quadrupole_coupling_size_MHz": 7.23, "highest_NQR_line_MHz": 1.96}, "O5": {"Vzz_1e21_V_per_m2": -13.5, "asymmetry": 0.9, "isotope": "17O", "quadrupole_coupling_size_MHz": 8.34, "highest_NQR_line_MHz": 2.24}, "O6": {"Vzz_1e21_V_per_m2": -14.4, "asymmetry": 0.41, "isotope": "17O", "quadrupole_coupling_size_MHz": 8.9, "highest_NQR_line_MHz": 2.59}, "O7": {"Vzz_1e21_V_per_m2": -14.9, "asymmetry": 0.17, "isotope": "17O", "quadrupole_coupling_size_MHz": 9.21, "highest_NQR_line_MHz": 2.75}, "O8": {"Vzz_1e21_V_per_m2": 11.0, "asymmetry": 0.14, "isotope": "17O", "quadrupole_coupling_size_MHz": 6.81, "highest_NQR_line_MHz": 2.03}, "O9": {"Vzz_1e21_V_per_m2": 10.0, "asymmetry": 0.86, "isotope": "17O", "quadrupole_coupling_size_MHz": 6.2, "highest_NQR_line_MHz": 1.68}}}, "structure": {"cell": {"a": 7.003, "b": 20.217, "c": 10.226, "beta": 101.97}, "sites": [["Na", "4i", 0.3164, 0, 0.3266], ["Mg", "2a", 0, 0, 0], ["H", "4h", 0, 0.1259, 0.5], ["H", "4h", 0, 0.3666, 0.5], ["H", "8j", 0.0838, 0.3726, 0.0631], ["H", "8j", 0.0876, 0.1297, 0.0602], ["H", "8j", 0.1037, 0.039, 0.776], ["H", "8j", 0.1299, 0.4612, 0.9394], ["H", "8j", 0.2245, 0.4617, 0.3993], ["H", "8j", 0.2175, 0.2485, 0.1581], ["C", "4h", 0, 0.1793, 0.5], ["C", "4h", 0, 0.3131, 0.5], ["C", "8j", 0.1009, 0.2112, 0.6141], ["C", "8j", 0.1006, 0.2811, 0.6142], ["C", "8j", 0.2002, 0.1645, 0.7233], ["C", "8j", 0.1987, 0.3287, 0.7217], ["O", "4g", 0, 0.1003, 0], ["O", "4g", 0, 0.4023, 0], ["O", "4i", 0.0382, 0, 0.803], ["O", "4i", 0.2989, 0, 0.0848], ["O", "4i", 0.3278, 0, 0.5625], ["O", "8j", 0.1964, 0.1043, 0.6987], ["O", "8j", 0.1973, 0.3881, 0.6984], ["O", "8j", 0.2158, 0.1942, 0.1618], ["O", "8j", 0.2159, 0.6879, 0.1635]], "relaxed_in": "r²SCAN+rVV10", "starting_structure": "a measured one from the Crystallography Open Database"}, "ground_state": {"method": "r²SCAN+rVV10", "program": "dft", "energy_above_hull_meV_per_atom": 88, "magnetic_order": "none"}, "notes_on_the_results": {"notes": ["Where the asymmetry is near 1, Vzz's sign and axis say little.", "The remaining notes are on the crystal's structure and ground state.", "Its volume ends 6% smaller than in the measured structure from which it began. The calculation leaves out thermal and zero-point expansion."]}, "run_times": {"this_property": ["r²SCAN+rVV10 single point with electric field gradients (77 atoms, 60 k-points): 31 s on 16 vCPUs (AMD EPYC)."]}}